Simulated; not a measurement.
{"molecule": "Hf(GeH3)Cl3", "what": "How trichloro(germyl)hafnium ionises, takes up an electron and breaks into ions, in the gas", "formula": "H3Cl3GeHf", "ligands": {"GeH3": "germyl"}, "about": "Each species is calculated as one molecule in vacuum, in its lowest form found. Molecules are chosen to fill series, and some have never been made.", "series": ["The ions of M(GeH3)Cl3, in the gas", "The ions of HfCl3X, in the gas", "Ions by the loss of GeH3 from M(GeH3)Cl3, in the gas", "Ions by the loss of X from HfCl3X, in the gas", "Ions by the loss of Cl from M(GeH3)Cl3, in the gas", "Ions by the loss of Cl from HfCl3X, in the gas"], "method": {"program": "PySCF 2.15.1, with density fitting. Our own code converges most of its orbitals, by direct minimisation, moves the atoms, and does some of its sums in a faster order.", "structures": "Relaxed in ωB97X-D3(BJ) and def2-TZVP (def2-SVP on C and H past 12 atoms), with core potentials beyond Kr, and with diffuse s and p functions for an anion. Differences of its forces gave the harmonic vibrations. Hirshfeld's charges and spins rest on spherical, spin-restricted Hartree–Fock atoms in their ground configurations, with fractional fillings.", "search": "A neutral's shapes, conformers and spins were searched with the learned potential OrbMol-v2, and then with DFT. Each ion was relaxed in its likely spins, first in def2-SVP, from the neutral's structure, from forms that the potential proposed and, with up to 8 atoms, from stretched and bent ones. It's the lowest form that any start reached, even if its bonds changed. Other isomers weren't searched for, and may lie lower.", "energies": "Differences of single points on those structures, with all electrons and scalar relativity (X2C), in x2c-TZVPPall with diffuse s, p and d functions (on H, x2c-TZVPall with a diffuse s). Each electronic state is the lowest found in ωB97X-D3(BJ), and the other methods start from it. Open shells are unrestricted, and so is a singlet where that was found to lower it. The main method is ωB97M-V, whose VV10 term is added after convergence, and B2GP-PLYP is a double hybrid. Each species has the spin that is lowest in ωB97M-V, unless all three other functionals put another lower. PBE0, and r²SCAN more so, tend to spread a hole or an extra electron too widely, which makes such ions too stable. An anion counts only if it holds its electron, in ωB97M-V and at its own structure, since the energy of one that doesn't depends on the basis.", "CCSD(T)": "On BHandHLYP's determinant of the same state, in x2c-QZVPPall with diffuse s to f functions (on H, x2c-TZVPPall with diffuse s and p). The empty orbitals are cut to the natural ones with fillings over about 10⁻⁴, and MP2 adds the rest. The valence is correlated, with the outer core of groups 1 to 12 and the filled d shell of groups 13 and 14. It isn't extrapolated to a complete basis.", "shared_terms": "Every method's value includes the same spin–orbit shift, from two-component X2C with Boettger's screening, in a split-valence basis, with 30% exact and 70% non-collinear Slater exchange, whose spin part is scaled where a transition metal's spin would otherwise change. In tests that scaling itself lowered a state by up to 0.14 eV (2% of an ionisation energy), and which states had it isn't recorded. The shift can also miss much of a degenerate level's lowering, which matters most in small radicals of heavy metals. Adiabatic values and thresholds are for 0 K, with the same unscaled zero-point energies. Vertical ones have none. An affinity is positive where the anion lies below the neutral.", "neutrals_whose_search_was_refined_in_PBE0-D3(BJ)_in_dft": ["Hf(GeH3)Cl3", "HfCl3", "GeH3"]}, "checks_against_measurements": ["On 24 measured vertical ionisation energies of transition metals' compounds (d⁰ and d¹⁰ halides and oxides, metallocenes and two carbonyls), ωB97M-V is off by a mean of 0.22 eV (2.3%), which passes the limit of 5% that was set beforehand, as do its trends. It had no case like this one, so this counts as unchecked.", "On 23 measured adiabatic ionisation energies of transition metals' compounds (small oxides, carbonyls, Cp compounds and three monofluorides), ωB97M-V is off by a mean of 0.22 eV (2.9%), which passes the limit of 5% that was set beforehand, as do its trends. It had no case like this one, so this counts as unchecked.", "On 36 measured adiabatic electron affinities of transition metals' compounds (mostly oxides and carbonyls, with only two halides), ωB97M-V is off by a mean of 0.20 eV (9.8%), which passes the limit of 12% that was set beforehand, as do its trends. It had no case like this one, so this counts as unchecked.", "On 14 measured vertical detachment energies (two thirds of them of metal halides' closed-shell anions), ωB97M-V is off by a mean of 0.13 eV (2.7%), but that is too few to judge. It gave no value for 1 more. Its mean signed error is -2.0%, and its largest is 0.22 eV. Its differences between related molecules are 17% off, and 5 of the 5 that are clearly not zero have the right sign. The other methods' mean errors are PBE0-D3(BJ) 11.1% on 14, r²SCAN-D4 15.0% on 14, B2GP-PLYP-D3(BJ) 5.4% on 14, CCSD(T) 1.2% on 14.", "On 16 measured thresholds of dissociative ionisation (of halomethanes, three hydrides and three carbonyls), ωB97M-V is off by a mean of 0.25 eV (2.1%), which passes the limit of 3% that was set beforehand, as do its trends. It had no case like this one, so this counts as unchecked.", "Vertical affinities and the other thresholds have no check of their own."], "check_of_the_search": "120 of these molecules, of up to 25 atoms, were drawn at random and calculated again from other starts, with twice the search. Of 63 main-group ones, 59 kept their ionisation energies and adiabatic affinity within 0.05 eV (about 0.5% of an ionisation energy), and in 1 a value changed by over 0.2 eV or only one search found the ion. Of 57 with a transition metal, 54 kept their ionisation energies and adiabatic affinity within 0.05 eV (about 0.5% of an ionisation energy), and in none a value changed by over 0.2 eV or only one search found the ion.", "check_in_a_second_code": "Psi4 1.11 repeated ωB97M-V's single points for 56 small molecules drawn at random, from its own first guess and with no search for the electronic state. Of 99 adiabatic ionisation energies and affinities, 88 agree within 0.02 eV (about 0.2% of an ionisation energy, or 1% of an affinity), and 9 differ by over 0.1 eV. In 8 of those Psi4's total energies are the higher, as they would be if it stopped in a higher state. The median difference is 0.3 meV. ", "doubts": ["Some of these results are doubtful; see the notes after them."], "ionisation": {"vertical_ionisation_energy": {"eV": {"ωB97M-V": 9.72, "PBE0-D3(BJ)": 9.6, "r²SCAN-D4": 9.52, "B2GP-PLYP-D3(BJ)": 9.66, "CCSD(T)": 9.73}, "agreement": "They agree on its sign, and span 0.21 eV (2% of ωB97M-V's).", "of_which_eV": {"spin–orbit": 0.0}}, "adiabatic_ionisation_energy": {"eV": {"ωB97M-V": 8.98, "PBE0-D3(BJ)": 8.85, "r²SCAN-D4": 8.83, "B2GP-PLYP-D3(BJ)": 8.93, "CCSD(T)": 9.0}, "agreement": "They agree on its sign, and span 0.17 eV (2% of ωB97M-V's).", "of_which_eV": {"zero-point": -0.03, "spin–orbit": 0.0}}, "the_ion's_relaxation_from_the_neutral's_structure_in_ωB97M-V_eV": -0.72, "the_orbital_that_is_emptied_in_ωB97M-V": {"percent_on": {"Ge 4p": 53, "Hf 5d": 20, "H 1s": 11, "Hf 6s": 6, "beyond the free atoms' filled and partly filled shells": 6}, "rms_radius_Å": 1.7, "without_that_electron_it_is_a": "doublet"}}, "attachment": {"vertical_electron_affinity": {"eV": {"ωB97M-V": 1.05, "PBE0-D3(BJ)": 1.02, "r²SCAN-D4": 0.99, "B2GP-PLYP-D3(BJ)": 0.89, "CCSD(T)": 0.93}, "agreement": "They agree on its sign, and span 0.16 eV (15% of ωB97M-V's).", "of_which_eV": {"spin–orbit": 0.09}}, "adiabatic_electron_affinity": {"eV": {"ωB97M-V": 1.42, "PBE0-D3(BJ)": 1.37, "r²SCAN-D4": 1.38, "B2GP-PLYP-D3(BJ)": 1.28, "CCSD(T)": 1.36}, "agreement": "They agree on its sign, and span 0.14 eV (10% of ωB97M-V's).", "of_which_eV": {"zero-point": 0.04, "spin–orbit": -0.01}}, "anion's_vertical_detachment_energy": {"eV": {"ωB97M-V": 2.15, "PBE0-D3(BJ)": 2.11, "r²SCAN-D4": 2.13, "B2GP-PLYP-D3(BJ)": 2.02, "CCSD(T)": 2.05}, "agreement": "They agree on its sign, and span 0.13 eV (6% of ωB97M-V's).", "of_which_eV": {"spin–orbit": 0.02}}, "the_ion's_relaxation_from_the_neutral's_structure_in_ωB97M-V_eV": -0.43, "the_extra_electron's_orbital_in_the_relaxed_anion_in_ωB97M-V": {"percent_on": {"Hf 5d": 68, "Hf 6s": 11, "Cl 3p": 8, "beyond the free atoms' filled and partly filled shells": 10}, "rms_radius_Å": 1.8, "without_that_electron_it_is_a": "singlet"}}, "breaking": {"a_threshold_is": "The least energy that an electron has to bring, for two parts at rest in their lowest forms. An ion can appear later than that, since no barrier or rate of breaking is calculated, and attachment happens only at the molecule's resonances, which aren't calculated either. A negative threshold means that the step gives out energy. To break a bond into neutrals or an ion pair, an electron usually has to excite the molecule first, which can take several eV more than the energy given. Only the breaks that are listed were calculated, and another, such as one within a ligand or the loss of H2 or HX, may need less.", "breaks": [{"parts": [{"species": "HfCl3", "name": "hafnium trichloride", "spins": {"HfCl3": "doublet", "HfCl3⁺": "singlet", "HfCl3⁻": "singlet"}, "in_ωB97M-V_eV": {"adiabatic ionisation energy": 7.78, "adiabatic electron affinity": 1.34}}, {"species": "GeH3", "name": "germyl radical", "spins": {"GeH3": "doublet", "GeH3⁺": "singlet", "GeH3⁻": "singlet"}, "in_ωB97M-V_eV": {"adiabatic ionisation energy": 7.9, "adiabatic electron affinity": 1.63}}], "thresholds": [{"bond dissociation energy at 0 K": "Hf(GeH3)Cl3 → HfCl3 + GeH3", "eV": {"ωB97M-V": 2.62, "PBE0-D3(BJ)": 2.62, "r²SCAN-D4": 2.55, "B2GP-PLYP-D3(BJ)": 2.77, "CCSD(T)": 2.66}, "agreement": "They agree on its sign, and span 0.22 eV (8% of ωB97M-V's).", "of_which_eV": {"zero-point": -0.08, "spin–orbit": 0.02}}, {"dissociative ionisation": "e⁻ + Hf(GeH3)Cl3 → HfCl3⁺ + GeH3 + 2 e⁻", "eV": {"ωB97M-V": 10.4, "PBE0-D3(BJ)": 10.37, "r²SCAN-D4": 10.33, "B2GP-PLYP-D3(BJ)": 10.53, "CCSD(T)": 10.46}, "agreement": "They agree on its sign, and span 0.20 eV (2% of ωB97M-V's).", "of_which_eV": {"zero-point": -0.06, "spin–orbit": 0.01}, "dissociation_energy_of_Hf(GeH3)Cl3⁺_into_these_in_ωB97M-V_eV": 1.42}, {"dissociative ionisation": "e⁻ + Hf(GeH3)Cl3 → HfCl3 + GeH3⁺ + 2 e⁻", "eV": {"ωB97M-V": 10.51, "PBE0-D3(BJ)": 10.63, "r²SCAN-D4": 10.7, "B2GP-PLYP-D3(BJ)": 10.67, "CCSD(T)": 10.63}, "agreement": "They agree on its sign, and span 0.19 eV (2% of ωB97M-V's).", "of_which_eV": {"zero-point": -0.05, "spin–orbit": 0.02}, "dissociation_energy_of_Hf(GeH3)Cl3⁺_into_these_in_ωB97M-V_eV": 1.53}, {"dissociative attachment": "e⁻ + Hf(GeH3)Cl3 → HfCl3⁻ + GeH3", "eV": {"ωB97M-V": 1.28, "PBE0-D3(BJ)": 1.42, "r²SCAN-D4": 1.45, "B2GP-PLYP-D3(BJ)": 1.44, "CCSD(T)": 1.21}, "agreement": "They agree on its sign, and span 0.24 eV (19% of ωB97M-V's).", "of_which_eV": {"zero-point": -0.09, "spin–orbit": 0.01}, "dissociation_energy_of_Hf(GeH3)Cl3⁻_into_these_in_ωB97M-V_eV": 2.7}, {"dissociative attachment": "e⁻ + Hf(GeH3)Cl3 → HfCl3 + GeH3⁻", "eV": {"ωB97M-V": 0.99, "PBE0-D3(BJ)": 1.05, "r²SCAN-D4": 0.97, "B2GP-PLYP-D3(BJ)": 1.25, "CCSD(T)": 1.05}, "agreement": "They agree on its sign, and span 0.28 eV (28% of ωB97M-V's).", "of_which_eV": {"zero-point": -0.14, "spin–orbit": 0.02}, "dissociation_energy_of_Hf(GeH3)Cl3⁻_into_these_in_ωB97M-V_eV": 2.41}, {"ion pair": "e⁻ + Hf(GeH3)Cl3 → HfCl3⁺ + GeH3⁻ + e⁻", "eV": {"ωB97M-V": 8.76, "PBE0-D3(BJ)": 8.8, "r²SCAN-D4": 8.75, "B2GP-PLYP-D3(BJ)": 9.0, "CCSD(T)": 8.85}, "agreement": "They agree on its sign, and span 0.25 eV (3% of ωB97M-V's).", "of_which_eV": {"zero-point": -0.12, "spin–orbit": 0.01}}]}, {"parts": [{"species": "Hf(GeH3)Cl2", "name": "dichloro(germyl)hafnium", "spins": {"Hf(GeH3)Cl2": "doublet", "Hf(GeH3)Cl2⁺": "singlet", "Hf(GeH3)Cl2⁻": "singlet"}, "in_ωB97M-V_eV": {"adiabatic ionisation energy": 7.37, "adiabatic electron affinity": 1.42}}, {"species": "Cl", "name": "chlorine atom", "spins": {"Cl": "doublet", "Cl⁺": "triplet", "Cl⁻": "singlet"}, "in_ωB97M-V_eV": {"adiabatic ionisation energy": 12.99, "adiabatic electron affinity": 3.59}}], "thresholds": [{"bond dissociation energy at 0 K": "Hf(GeH3)Cl3 → Hf(GeH3)Cl2 + Cl", "eV": {"ωB97M-V": 5.42, "PBE0-D3(BJ)": 5.38, "r²SCAN-D4": 5.45, "B2GP-PLYP-D3(BJ)": 5.46, "CCSD(T)": 5.4}, "agreement": "They agree on its sign, and span 0.08 eV (1% of ωB97M-V's).", "of_which_eV": {"zero-point": -0.05, "spin–orbit": -0.03}}, {"dissociative ionisation": "e⁻ + Hf(GeH3)Cl3 → Hf(GeH3)Cl2⁺ + Cl + 2 e⁻", "eV": {"ωB97M-V": 12.79, "PBE0-D3(BJ)": 12.69, "r²SCAN-D4": 12.81, "B2GP-PLYP-D3(BJ)": 12.77, "CCSD(T)": 12.79}, "agreement": "They agree on its sign, and span 0.12 eV (1% of ωB97M-V's).", "of_which_eV": {"zero-point": -0.02, "spin–orbit": -0.04}, "dissociation_energy_of_Hf(GeH3)Cl3⁺_into_these_in_ωB97M-V_eV": 3.81}, {"dissociative ionisation": "e⁻ + Hf(GeH3)Cl3 → Hf(GeH3)Cl2 + Cl⁺ + 2 e⁻", "eV": {"ωB97M-V": 18.4, "PBE0-D3(BJ)": 18.35, "r²SCAN-D4": 18.48, "B2GP-PLYP-D3(BJ)": 18.35, "CCSD(T)": 18.3}, "agreement": "They agree on its sign, and span 0.18 eV (1% of ωB97M-V's).", "of_which_eV": {"zero-point": -0.05, "spin–orbit": 0.0}, "dissociation_energy_of_Hf(GeH3)Cl3⁺_into_these_in_ωB97M-V_eV": 9.42}, {"dissociative attachment": "e⁻ + Hf(GeH3)Cl3 → Hf(GeH3)Cl2⁻ + Cl", "eV": {"ωB97M-V": 4.0, "PBE0-D3(BJ)": 3.99, "r²SCAN-D4": 4.02, "B2GP-PLYP-D3(BJ)": 4.12, "CCSD(T)": 3.97}, "agreement": "They agree on its sign, and span 0.15 eV (4% of ωB97M-V's).", "of_which_eV": {"zero-point": -0.09, "spin–orbit": -0.06}, "dissociation_energy_of_Hf(GeH3)Cl3⁻_into_these_in_ωB97M-V_eV": 5.42}, {"dissociative attachment": "e⁻ + Hf(GeH3)Cl3 → Hf(GeH3)Cl2 + Cl⁻", "eV": {"ωB97M-V": 1.83, "PBE0-D3(BJ)": 1.86, "r²SCAN-D4": 1.88, "B2GP-PLYP-D3(BJ)": 1.95, "CCSD(T)": 1.88}, "agreement": "They agree on its sign, and span 0.12 eV (7% of ωB97M-V's).", "of_which_eV": {"zero-point": -0.05, "spin–orbit": 0.01}, "dissociation_energy_of_Hf(GeH3)Cl3⁻_into_these_in_ωB97M-V_eV": 3.25}, {"ion pair": "e⁻ + Hf(GeH3)Cl3 → Hf(GeH3)Cl2⁺ + Cl⁻ + e⁻", "eV": {"ωB97M-V": 9.21, "PBE0-D3(BJ)": 9.17, "r²SCAN-D4": 9.24, "B2GP-PLYP-D3(BJ)": 9.26, "CCSD(T)": 9.27}, "agreement": "They agree on its sign, and span 0.10 eV (1% of ωB97M-V's).", "of_which_eV": {"zero-point": -0.02, "spin–orbit": 0.0}}]}], "notes": ["In ωB97M-V the lowest dissociative ionisation here is e⁻ + Hf(GeH3)Cl3 → HfCl3⁺ + GeH3 + 2 e⁻, at 10.40 eV. It's the lowest in the other methods too.", "In ωB97M-V the lowest dissociative attachment here is e⁻ + Hf(GeH3)Cl3 → HfCl3 + GeH3⁻, at 0.99 eV. It's the lowest in the other methods too."]}, "structures": [{"species": "Hf(GeH3)Cl3", "spin": "singlet", "in_ωB97X-D3(BJ)": {"parts": [{"part": "Hf", "count": 1, "Hirshfeld_charge_e": 0.6}, {"part": "GeH3", "count": 1, "distances_Å": {"Hf–Ge": 2.701}, "Hirshfeld_charge_e": -0.12}, {"part": "Cl", "count": 3, "distances_Å": {"Hf–Cl": 2.313}, "Hirshfeld_charge_e": -0.16}], "angles_degrees": {"Cl–Hf–Cl": [114], "Cl–Hf–Ge": [104]}, "zero_point_energy_eV": 0.721, "harmonic_wavenumbers_cm⁻¹": "60 63 78 82 92 94 222 335 337 392 409 410 798 898 898 2149 2154 2154", "atoms_Å": "Hf 0.000 0.000 0.000; Ge -1.731 0.736 1.938; H -1.002 1.147 3.229; H -2.595 1.935 1.509; H -2.697 -0.403 2.310; Cl 1.314 1.876 -0.327; Cl 1.140 -1.801 0.899; Cl -1.345 -0.540 -1.804"}}, {"species": "Hf(GeH3)Cl3⁺", "spin": "doublet", "⟨S²⟩_in_ωB97M-V": 0.75, "starts_relaxed": {"by the learned potential": 20, "by DFT": 9}, "in_ωB97X-D3(BJ)": {"parts": [{"part": "Hf", "count": 1, "Hirshfeld_charge_e": 0.76, "Hirshfeld_spin": 0.39}, {"part": "GeH3", "count": 1, "distances_Å": {"Hf–Ge": 2.948}, "Hirshfeld_charge_e": 0.47, "Hirshfeld_spin": 0.6}, {"part": "Cl", "count": 3, "distances_Å": {"Hf–Cl": 2.281}, "Hirshfeld_charge_e": -0.08, "Hirshfeld_spin": 0.01}], "angles_degrees": {"Cl–Hf–Cl": [118], "Cl–Hf–Ge": [97, 98]}, "zero_point_energy_eV": 0.693, "harmonic_wavenumbers_cm⁻¹": "36 37 39 89 92 95 123 130 138 416 440 440 675 849 850 2215 2255 2258", "atoms_Å": "Hf 0.000 0.000 0.000; Ge -1.372 0.892 2.452; H -0.115 1.156 3.270; H -2.114 2.084 1.866; H -2.156 -0.383 2.728; Cl 1.243 1.882 -0.341; Cl 1.024 -1.830 0.898; Cl -1.856 -0.319 -1.286"}}, {"species": "Hf(GeH3)Cl3⁻", "spin": "doublet", "⟨S²⟩_in_ωB97M-V": 0.75, "starts_relaxed": {"by the learned potential": 20, "by DFT": 9}, "in_ωB97X-D3(BJ)": {"parts": [{"part": "Hf", "count": 1, "Hirshfeld_charge_e": 0.33, "Hirshfeld_spin": 0.81}, {"part": "GeH3", "count": 1, "distances_Å": {"Hf–Ge": 2.736}, "Hirshfeld_charge_e": -0.41, "Hirshfeld_spin": 0.08}, {"part": "Cl", "count": 1, "distances_Å": {"Hf–Cl": 2.41}, "Hirshfeld_charge_e": -0.33, "Hirshfeld_spin": 0.04}, {"part": "Cl", "count": 2, "distances_Å": {"Hf–Cl": 2.404}, "Hirshfeld_charge_e": -0.3, "Hirshfeld_spin": 0.03}], "angles_degrees": {"Cl–Hf–Cl": [104, 135], "Cl–Hf–Ge": [93, 94, 131]}, "zero_point_energy_eV": 0.684, "harmonic_wavenumbers_cm⁻¹": "44 55 68 83 92 109 200 322 325 326 335 357 830 910 912 1998 2034 2041", "atoms_Å": "Hf 0.000 0.000 0.000; Ge -1.907 0.365 1.927; H -1.380 0.749 3.345; H -2.942 1.500 1.653; H -2.850 -0.841 2.261; Cl 1.685 1.502 -0.844; Cl 1.237 -1.597 1.302; Cl -1.612 -0.122 -1.779"}}], "notes_on_the_results": {"doubts": ["The methods disagree on the spin of Hf(GeH3)Cl2⁻: the triplet is lower in PBE0-D3(BJ) and r²SCAN-D4, by up to 0.06 eV. The relaxed Hf(GeH3)Cl2⁻ is taken as the singlet in every method.", "In ωB97M-V, Hf(GeH3)Cl2⁻ is a mixture of spins (⟨S²⟩ is 0.47, against 0.00 for a pure singlet), and no energy is corrected for that."]}, "run_times": ["ωB97X-D3(BJ) relaxations of a neutral species, with its vibrations, and its single points in four functionals and with spin–orbit coupling, and its ions at that structure, its Hartree–Fock orbitals and its dipole in small fields, in PySCF, 2 runs (7 to 8 atoms): 626 to 890 s each on 8 vCPUs (AMD EPYC).", "CCSD(T) in a quadruple-zeta basis, in PySCF, 6 runs (8 atoms): 566 to 4,112 s each on 32 vCPUs (AMD EPYC).", "search over the ions' shapes, conformers and spins, with the learned potential OrbMol-v2, 4 runs (4 to 8 atoms): 16 to 33 s each on 4 vCPUs (AMD EPYC, Intel Xeon).", "ωB97X-D3(BJ) relaxations of a cation, with its vibrations, and its single points in four functionals and with spin–orbit coupling, in PySCF, 2 runs (7 to 8 atoms): 599 to 1,037 s each on 8 vCPUs (AMD EPYC, Intel Xeon).", "ωB97X-D3(BJ) relaxations of an anion, with its vibrations, and its single points in four functionals and with spin–orbit coupling, in PySCF, 2 runs (7 to 8 atoms): 1,159 to 1,457 s each on 8 vCPUs (AMD EPYC, Intel Xeon).", "ωB97X-D3(BJ) relaxations of a neutral species, with its vibrations, and its single points in four functionals and with spin–orbit coupling, and its ions at that structure, its Hartree–Fock orbitals and its dipole in small fields, in PySCF, 3 runs (1 to 4 atoms): 20 to 545 s each on 4 vCPUs (AMD EPYC).", "CCSD(T) in a quadruple-zeta basis, in PySCF, 12 runs (4 to 7 atoms): 78 to 2,936 s each on 16 vCPUs (AMD EPYC, Intel Xeon).", "ωB97X-D3(BJ) relaxations of a cation, with its vibrations, and its single points in four functionals and with spin–orbit coupling, in PySCF, 3 runs (1 to 4 atoms): 14 to 374 s each on 4 vCPUs (AMD EPYC).", "ωB97X-D3(BJ) relaxations of an anion, with its vibrations, and its single points in four functionals and with spin–orbit coupling, in PySCF, 3 runs (1 to 4 atoms): 13 to 726 s each on 4 vCPUs (AMD EPYC).", "CCSD(T) in a quadruple-zeta basis, in PySCF, 6 runs (1 to 4 atoms): 6 to 35 s each on 4 vCPUs (AMD EPYC).", "search over shapes, conformers and spins, with the learned potential OrbMol-v2 (7 atoms): 15 s on 4 vCPUs (Intel Xeon)."]}